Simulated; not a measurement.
{"formula": "ScZrAl", "space_group": "I4mm", "property": "plasma frequency and Fermi velocity", "method": {"name": "r²SCAN", "program": "The DFT code and BoltzTraP2 26.3.1", "known_error": "In our tests on 28 metals, its plasma frequencies missed the measured ones by 13% in the median and were mostly too high, most of all in the magnets Fe and FeSn, at 1.7 and 2.6 times the measured."}, "notes": ["BoltzTraP2 interpolated the bands from 264 irreducible k-points. The sums over the Fermi surface are at 300 K, without spin–orbit coupling. The plasma frequency is Drude's, unscreened. All electrons are taken to have one mean free path λ, which isn't calculated. Correlations that make electrons heavier are left out."], "values": {"plasma_frequency_eV": 3.72, "rms_fermi_velocity_1e5_m_per_s": 4.01, "resistivity_times_mean_free_path_1e-16_ohm_m2": 15.0, "lowest_plasma_frequency_eV": 2.58, "highest_plasma_frequency_eV": 4.18, "resistivity_times_mean_free_path_along_best_axis_1e-16_ohm_m2": 12.3, "resistivity_times_mean_free_path_along_worst_axis_1e-16_ohm_m2": 26.9}, "structure": {"cell": {"a": 3.188, "c": 12.377}, "sites": [["Sc", "2a", 0, 0, 0], ["Zr", "2a", 0, 0, 0.3171], ["Al", "2a", 0, 0, 0.6603]], "relaxed_in": "r²SCAN", "starting_structure": "a calculated one from the Alexandria database"}, "ground_state": {"method": "r²SCAN", "program": "dft", "energy_above_hull_meV_per_atom": 81, "magnetic_order": "none"}, "notes_on_the_results": {"notes": ["The plasma frequency is 4.18 eV in the ab plane and 2.58 along c, with a root mean square of 3.72. On their own k-mesh, these sums have 0.69 states per eV and atom at the Fermi level.", "The resistivity times λ is 12.3 × 10⁻¹⁶ Ω m² in the ab plane and 26.9 along c, with a harmonic mean of 15.0."]}, "run_times": {"this_property": ["r²SCAN single point with band energies, 3 runs (3 atoms, 800 k-points): from 10 s (bands at 108 k-points) to 17 s (bands at 320 k-points) on 4 vCPUs (AMD EPYC), summing to 39 s.", "BoltzTraP2, band interpolation and Boltzmann transport, 2 runs (3 atoms, 2 bands): 4 s (108 irreducible k-points) and 5 s (264 irreducible k-points) on 4 vCPUs (AMD EPYC).", "Together these used 3.2 vCPU-minutes."]}}